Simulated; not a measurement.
{"formula": "RhGeO4", "space_group": "Cmmm", "property": "orbital make-up of the electronic states", "method": {"name": "r²SCAN, with Löwdin's projections of the states", "program": "our DFT code", "known_error": "In our tests on 61 crystals, our DFT code and VASP agreed within 0.05 eV on a centre and 1 point on a share nine times in ten, but another choice of orbitals often changes a share by 10 to 60% of itself, and typically moves a centre by 0.1 eV, or by 0.3 for an early metal's d and 0.7 for a metal's p."}, "notes": ["Our DFT code projects the states on free atoms' orbitals, made orthogonal by Löwdin's method, and our own script averages over energy, so counts and shares are approximate.", "A shell's centre is the mean energy of the middle 80% of its filled states, over all its element's atoms, and its marks are the means around their 10% and 90% points. Its count includes its share of the bonds, so a formally empty shell has one too.", "What a shell has below the lowest energy that is counted, as in the 2s bands of N, O and F, is left out, so its count can be short.", "Energies are from the Fermi level, and states are counted down to −12 eV, or −17 for Ge 4s. A shell may have gaps between its marks, so its centre is a mean and needn't be a level. Weight in a distant band can pull a mark far out, and the centre too.", "Densities of states are of both spins, and are converged to about 5%, except beside narrow peaks and in dips. Those at the Fermi level are averaged over about 0.1 eV, so beside a steep edge they take in its tail.", "The rest of the states lies in shells that aren't named, such as most elements' outer s, or in no orbital, as between the atoms. Most metals' empty p shells aren't projected on, so their neighbours' counts and shares take in part of that weight.", "The remaining notes are on the crystal's structure and ground state.", "Without a U, r²SCAN can turn an insulating oxide or halide with moments into a metal.", "r²SCAN can give a metal moments that are too large, or that the real one lacks, and can choose the wrong order."], "caution": "The crystal's structure or ground state is in some doubt; see the notes after the results.", "structure": {"cell": {"a": 6.317, "b": 6.34, "c": 2.979}, "sites": [["Rh", "2a", 0, 0, 0], ["Ge", "2c", 0.5, 0, 0.5], ["O", "4h", 0.2008, 0, 0.5], ["O", "4i", 0, 0.3132, 0]], "relaxed_in": "r²SCAN", "starting_structure": "a calculated one from the Open Quantum Materials Database"}, "values": {"filled_shells": {"Rh 4d": {"electrons_per_atom": 7.0, "centre_eV": -3.3, "lower_mark_eV": -7.1, "upper_mark_eV": -0.6}, "Ge 4s": {"electrons_per_atom": 0.6, "centre_eV": -9.0, "lower_mark_eV": -10.0, "upper_mark_eV": -4.5}, "Ge 4p": {"electrons_per_atom": 0.9, "centre_eV": -5.99, "lower_mark_eV": -7.6, "upper_mark_eV": -2.9}, "O 2p": {"electrons_per_atom": 4.9, "centre_eV": -4.23, "lower_mark_eV": -7.7, "upper_mark_eV": -1.4}}, "states_at_the_fermi_level_per_eV_per_atom": 0.13, "mean_states_per_eV_per_atom_in_ranges_from_the_fermi_level": {"−1.5 to 0 eV": 0.54, "−0.3 to 0 eV": 0.35, "0 to 0.3 eV": 0.23, "0 to 1.5 eV": 0.12}, "shares_at_the_fermi_level_percent": {"O 2p": 49, "Rh 4d": 48, "Ge 4p": 1, "the rest": 1}, "states_at_the_fermi_level_per_eV_per_atom_of_its_element": {"Rh 4d": 0.37, "Ge 4s": 0.002, "Ge 4p": 0.006, "O 2p": 0.095}}, "ground_state": {"method": "r²SCAN", "program": "our DFT code", "energy_above_hull_meV_per_atom": 69, "magnetic_order": "antiferromagnetic"}, "notes_on_the_results": {"notes": ["Within 1.5 eV of the Fermi level the density of states, per eV and atom and averaged over about 0.1 eV, is highest (0.82) at −1.00 eV. It stays above half of that from −1.58 to −0.53 eV, which reaches beyond those 1.5 eV. Within 1.5 eV of the Fermi level it is lowest (0.011) at +1.05 eV.", "The remaining notes are on the crystal's structure and ground state.", "Another structure of this formula, one from Alexandria in space group I4_1md, lies 47 meV per atom below the crystal.", "The ground state leaves out spin–orbit coupling, which is strong on Rh, and can change or remove the moments, and with them the order and any gap."]}, "run_times": {"this_property": ["Our DFT code, r²SCAN single point with density of states (12 atoms, 384 k-points, 2,640-point k-mesh for the density of states, spin-polarised): 35 s on 16 vCPUs (AMD EPYC)."]}}